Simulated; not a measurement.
{"formula": "InSe", "space_group": "R3m", "property": "a dopant's or impurity's charge states, levels and formation energy", "of": {"defect": "As on Se's site", "site": ["Se", "3a", 0, 0, 0.2832]}, "series": ["Guests on Se's site in InSe (R3m)", "As on Se's site in different crystals"], "results": {"r²SCAN+rVV10": {"method": {"name": "r²SCAN+rVV10 supercell at one k-point, searched from several starting structures in PBEsol, corrected for its size, and set against HSE06's band edges, with the energies of the states that are stable or nearly so from a larger supercell of 128 atoms at four k-points", "program": "VASP 6.6.1 for the supercells and the alignment of the band edges, and our DFT code for the host's permittivities, gap in HSE06 and competing phases, with our own scripts for the search, the relaxations and the size correction", "known_error": "As it's run here, 23 levels of single acceptors were 0.20 eV from measured ones on average, or 48% of their mean depth, and mostly too deep. It gave no value for 1 more, which may be the harder ones. The tests of the method as it's run here weren't blind: the calculation, and our rules for which values count, were refined after results on those cases had been seen, though nothing was fitted to them. With earlier builds and no larger supercell, a blind test missed our pass mark on 15 acceptors, whose depths were 0.20 eV from measured ones on average (75% of the mean depth), and mostly too large. Formation energies were checked only for 8 interstitial 3d metals in Si, and were 0.43 eV (16%) from measured ones on average, and mostly too low.", "formation_energies": "They are VASP's, all raised by 0.01 eV, which is our DFT code's difference from it on single points at a charge of −1, each with its own elements. That is because VASP's PAW files here are lighter."}, "values": {"host_band_gap_in_HSE06_eV": 1.16, "stable_charges": [0, -1], "transition_levels": [{"charges": "0/-1", "above_valence_band_eV": 0.04, "below_conduction_band_eV": 1.11, "kind": "probably a shallow acceptor"}], "formation_energy_with_fermi_level_at_valence_band_top_eV": {"0": 1.35, "-1": 1.4}, "formation_energy_with_fermi_level_in_mid_gap_eV": 0.82, "growth_for_these_energies": {"favours_the_defect": "most", "chemical_potentials_from_elements_at_0_K_eV": {"As": -0.14, "Se": -0.73}, "in_equilibrium_with": ["solid InAs from the Materials Project"]}, "unpaired_electrons": {"0": 1, "-1": 0}}, "bader_charges": {"method": "Bader's partition of r²SCAN+rVV10's density in our DFT code, on VASP's structures and spins, in units of e. They are usually much smaller than formal charges.", "by_the_cell's_charge": {"0": {"guest": -0.61, "atom_that_it_replaces": -0.77, "nearest_neighbours": [{"element": "In", "count": 3, "mean_charge": 0.69, "in_the_perfect_crystal": 0.77}]}, "−1": {"guest": -0.64, "atom_that_it_replaces": -0.77, "nearest_neighbours": [{"element": "In", "count": 3, "mean_charge": 0.66, "in_the_perfect_crystal": 0.77}]}}}, "second_code": {"method": "Our DFT code repeated the stable states in r²SCAN+rVV10 as single points on VASP's structures and spins, with its own PAW files and its own energies of the elements. It then searched each for a lower electronic state, with the spin free and the atoms held. The structures, the band edges, any change in a larger supercell and any hydrogen-like estimate are taken from the first calculation, so those aren't checked.", "levels_above_valence_band": {"(0/−1)": {"VASP_eV": 0.04, "dft_eV": 0.05, "difference_as_percent_of_the_gap": 0.6}}, "formation_energy_from_the_elements_in_mid_gap": {"VASP_eV": 1.39, "dft_eV": 1.41, "difference_as_percent": 1.1}, "search_by_charge": {"0": "It found no state more than 0.05 eV lower.", "−1": "It found no state more than 0.05 eV lower."}}}, "HSE06": {"method": {"name": "HSE06 supercell at one k-point, with the atoms relaxed from where r²SCAN+rVV10 left them after a search in PBEsol, and corrected for its size, with r²SCAN+rVV10's changes of energy in a larger supercell of 128 atoms at four k-points", "program": "Our DFT code, after the semilocal runs in VASP 6.6.1, with our own scripts for the search, the relaxations and the size correction", "known_error": "As it's run here, 22 levels of single acceptors were 0.12 eV from measured ones on average, or 29% of their mean depth. It gave no value for 2 more, which may be the harder ones. The tests of the method as it's run here weren't blind: the calculation, and our rules for which values count, were refined after results on those cases had been seen, though nothing was fitted to them."}, "values": {"host_band_gap_eV": 1.15, "stable_charges": [0, -1], "transition_levels": [{"charges": "0/-1", "above_valence_band_eV": 0.15, "below_conduction_band_eV": 1.0, "doubt": "Its hole may be widely spread, which in so small a cell makes it too deep"}]}}, "DD-RSH-CAM": {"method": {"name": "DD-RSH-CAM supercell at one k-point, with the atoms relaxed from where r²SCAN+rVV10 left them after a search in PBEsol, and corrected for its size, with r²SCAN+rVV10's changes of energy in a larger supercell of 128 atoms at four k-points", "program": "Our DFT code, after the semilocal runs in VASP 6.6.1, with our own scripts for the search, the relaxations and the size correction", "known_error": "As it's run here, 20 levels of single acceptors were 0.53 eV from measured ones on average, or 122% of their mean depth, and mostly too deep. We count that as a miss. It gave no value for 4 more, which may be the harder ones. The tests of the method as it's run here weren't blind: the calculation, and our rules for which values count, were refined after results on those cases had been seen, though nothing was fitted to them."}, "values": {"stable_charges": null, "transition_levels": null}}}, "agreement": "The functionals r²SCAN+rVV10 and HSE06 agree that this defect can turn negative (an acceptor level), and that it is stable at a charge of 0 and −1. A level counts here however deep it is, and needn't dope the crystal. The defect has no settled list of charges in DD-RSH-CAM. The one level that can be compared is (0/−1): r²SCAN+rVV10 and HSE06 put it 3% and 13% of the way up their gaps, and differ by 10% of the gap. Levels that aren't settled in DD-RSH-CAM are left out of this comparison, and may differ more. These results aren't independent: the hybrids start from r²SCAN+rVV10's structures and spins, or from each other's, and try no other charge, and r²SCAN+rVV10 takes HSE06's band edges.", "formation_energy_from_the_elements_in_mid_gap": {"about": "The guest comes from its element at 0 K, and any atom that it replaces returns to its own, so no compound limits their chemical potentials. The Fermi level is in the middle of HSE06's gap, and each method has its own lowest charge there. The elements have r²SCAN's structures and magnetic orders in each method, but for weak moments and moves worth under 0.05 eV, and any change that r²SCAN found in a larger supercell is added in each. Unless it's noted otherwise, the r²SCAN and rev-vdW-DF2 values are VASP's, shifted by our DFT code's difference from it on single points in r²SCAN. The HSE06 value comes from the same code and supercells as its levels, with no dispersion forces. The rev-vdW-DF2 value comes from single points in VASP on r²SCAN's structures and spins, at each charge within 0.5 eV of the lowest in r²SCAN. HSE06's and rev-vdW-DF2's formation energies haven't been checked against measurements.", "r²SCAN+rVV10": {"program": "VASP, shifted towards our DFT code", "charge": -1, "energy_eV": 1.41}, "HSE06": {"program": "our DFT code", "charge": -1, "energy_eV": 1.45, "by_charge_with_fermi_level_at_valence_band_top_eV": {"0": 1.87, "−1": 2.02}}, "rev-vdW-DF2": {"program": "VASP, shifted towards our DFT code", "charge": -1, "energy_eV": 1.24}, "agreement": {"on_the_sign": "they agree", "spread_eV": 0.21, "spread_as_percent_of_the_mean_size": 15}}, "explaining_quantities": {"about": "These are for the first supercell, and the charges that came out stable, except those whose energy is only an estimate. Each functional relaxes from the last one's structure, and stops once it's predicted to gain under 8 meV more (16 in r²SCAN, after its first step), so distances may be a few hundredths of an Å off its own minimum, or still the last one's. One k-point can split bonds that should be equal, by as much as 6% for a soft centre in a narrow gap, and so a splitting of that size doesn't show a real distortion. A guest's move off its site may be false too. Orbitals are Kohn–Sham ones at the supercell's one k-point, which misses the band edges, and count from that functional's own valence-band top with no correction for the cell's charge, so they aren't transition levels. The nearest atoms needn't all be bonded.", "host_band_edges_on_r²SCAN+rVV10's_structure_with_the_mean_potentials_aligned": {"r²SCAN+rVV10": {"valence_band_top_eV": 0.0, "conduction_band_bottom_eV": 0.79}, "HSE06": {"valence_band_top_eV": -0.2, "conduction_band_bottom_eV": 0.96}}, "host_static_permittivity_in_r²SCAN_principal_values": [7.6, 10.7, 10.7], "r²SCAN+rVV10": {"moments_and_shares": "within VASP's atomic spheres", "nearest_atoms_of_the_replaced_atom_Å": {"In": [2.65, 2.65, 2.65]}, "by_charge": {"0": {"nearest_atoms_Å": {"In": [2.59, 2.59, 2.6]}, "guest_off_its_site_Å": 0.17, "largest_move_of_a_host_atom_Å": 0.15, "the_cell's_moment_μB": 1, "moment_on_the_guest_μB": 0.09, "highest_filled_orbital": {"eV": -0.03, "percent_on_the_guest": 8}, "lowest_empty_orbital": {"eV": 0.1, "percent_on_the_guest": 11}}, "-1": {"no_atom_moved_in_this_functional": true, "nearest_atoms_Å": {"In": [2.61, 2.61, 2.61]}, "guest_off_its_site_Å": 0.27, "largest_move_of_a_host_atom_Å": 0.19, "the_cell's_moment_μB": 0, "highest_filled_orbital": {"eV": 0.02, "percent_on_the_guest": 8}, "lowest_empty_orbital": {"eV": 1.7, "percent_on_the_guest": 2}}}}, "HSE06": {"moments_and_shares": "Hirshfeld's and Voronoi's, in our DFT code", "nearest_atoms_of_the_replaced_atom_Å": {"In": [2.64, 2.64, 2.64]}, "by_charge": {"0": {"nearest_atoms_Å": {"In": [2.59, 2.59, 2.59]}, "guest_off_its_site_Å": 0.17, "largest_move_of_a_host_atom_Å": 0.15, "the_cell's_moment_μB": 1, "moment_on_the_guest_μB": 0.2, "highest_filled_orbital": {"eV": -0.05, "percent_on_the_guest": 9}, "lowest_empty_orbital": {"eV": 0.3, "percent_on_the_guest": 16}}, "-1": {"no_atom_moved_in_this_functional": true, "nearest_atoms_Å": {"In": [2.59, 2.6, 2.6]}, "guest_off_its_site_Å": 0.27, "largest_move_of_a_host_atom_Å": 0.19, "the_cell's_moment_μB": 0, "highest_filled_orbital": {"eV": 0.02, "percent_on_the_guest": 11}, "lowest_empty_orbital": {"eV": 2.12, "percent_on_the_guest": 2}}}}, "DD-RSH-CAM": {"moments_and_shares": "Hirshfeld's and Voronoi's, in our DFT code", "nearest_atoms_of_the_replaced_atom_Å": {"In": [2.64, 2.64, 2.64]}, "by_charge": {"0": {"is_settled": false, "nearest_atoms_Å": {"In": [2.6, 2.6, 2.6]}, "guest_off_its_site_Å": 0.16, "largest_move_of_a_host_atom_Å": 0.14, "the_cell's_moment_μB": 1, "moment_on_the_guest_μB": 0.22, "highest_filled_orbital": {"eV": -0.08, "percent_on_the_guest": 9}, "lowest_empty_orbital": {"eV": 0.56, "percent_on_the_guest": 18}}, "-1": {"is_settled": false, "no_atom_moved_in_this_functional": true, "nearest_atoms_Å": {"In": [2.59, 2.6, 2.6]}, "guest_off_its_site_Å": 0.27, "largest_move_of_a_host_atom_Å": 0.19, "the_cell's_moment_μB": 0, "highest_filled_orbital": {"eV": 0.0, "percent_on_the_guest": 11}, "lowest_empty_orbital": {"eV": 2.4, "percent_on_the_guest": 1}}}}}, "structure": {"host": {"relaxed_in": "r²SCAN+rVV10", "relaxed_by": "our DFT code", "cell": {"a": 4.019, "c": 25.252}, "sites": [["In", "3a", 0, 0, 0], ["In", "3a", 0, 0, 0.1103], ["Se", "3a", 0, 0, 0.2832], ["Se", "3a", 0, 0, 0.4938]], "starting_structure": "a calculated one from the Materials Project"}, "defect_in_r²SCAN+rVV10": {"supercell_vectors_Å": [[-8.038, 2.32, -8.417], [-2.01, -8.122, -8.417], [-10.048, 1.16, 8.417]], "the_16_nearest_atoms_from_the_guest_by_charge_Å": {"0": [["In", 0.0, -2.23, 1.32], ["In", 1.93, 1.12, 1.32], ["In", -1.93, 1.12, 1.33], ["Se", 2.01, -1.16, -2.9], ["Se", 0.01, 2.31, -2.91], ["Se", -2.01, -1.16, -2.91], ["Se", -2.02, 3.51, 0.17], ["Se", -4.06, 0.01, 0.18], ["Se", 2.03, -3.51, 0.17], ["Se", -2.03, -3.52, 0.17], ["Se", 4.06, 0.0, 0.17], ["Se", 2.03, 3.52, 0.18], ["In", 0.0, -0.01, -4.18], ["In", 0.01, -2.33, 4.13], ["In", -2.01, 1.16, 4.13], ["In", 2.02, 1.16, 4.13]], "-1": [["In", 0.01, -2.17, 1.44], ["In", -1.87, 1.1, 1.45], ["In", 1.88, 1.09, 1.44], ["Se", -2.0, -1.16, -2.81], ["Se", 2.03, -1.16, -2.79], ["Se", 0.02, 2.33, -2.81], ["Se", -4.03, 0.01, 0.28], ["Se", -2.01, -3.5, 0.27], ["Se", -2.01, 3.5, 0.28], ["Se", 2.03, -3.5, 0.27], ["Se", 2.03, 3.5, 0.27], ["Se", 4.05, 0.01, 0.28], ["In", 0.02, 0.0, -4.07], ["In", -1.98, 1.17, 4.25], ["In", 0.01, -2.32, 4.24], ["In", 2.02, 1.16, 4.24]]}}}, "notes": {"on all the methods": ["Charges from +1 to −1 were calculated, in a supercell of 48 atoms whose images lie 11.9 Å apart. There, at one mean-value k-point, away from Γ, VASP relaxed 36 defect structures with PBEsol, and then, with r²SCAN+rVV10, the best at each charge that the defect held. A relaxation stops, often at its first step in the second functional, once it is predicted to gain under 4 meV more in the first or 8 meV in the second (16 after its first step), and that gain is counted. One that runs out of steps may have up to 50 meV left. The size correction (after Kumagai and Oba) uses a static permittivity of 7.6 to 10.7 by axis. Of the structures in PBEsol, 16 began from random distortions on the reported site, at charges of 0 and −1, and four of these came to no usable end. Where PBEsol left other forms near the best there, the lowest few were relaxed in r²SCAN+rVV10 too. That stage found no clearly lower state that is counted. Each of two sites of Se had its own search through the charges. The numbers here are for the site Se1, on which the defect costs least in r²SCAN+rVV10, to within 0.05 eV, at a charge of 0.", "An element's sites are numbered in the order in which the structure lists them.", "Every value leaves out spin–orbit coupling, which in r²SCAN+rVV10 narrows the host's gap by 0.02 eV (3%).", "The host was relaxed with its symmetry kept. On a coarser k-mesh that both codes took, VASP's gap with the supercell's PAW files differs from our DFT code's in HSE06 by −0.017 eV (−1.5%), and in DD-RSH-CAM by −0.008 eV (−0.5%).", "DD-RSH-CAM's share of exact exchange comes from the electronic permittivity in r²SCAN, and wasn't made self-consistent. Fitted to the screening in the random-phase approximation on r²SCAN's bands, its inverse range is 1.18 Å⁻¹.", "The search can still miss a lower structure. In 91 settled defects of a random sample, twelve further random starting structures at each charge that they held lowered the least energy at some Fermi level by over 0.1 eV in 11, in r²SCAN's first supercell. The median of those falls was 0.4 eV (17% of the gap), and the largest 1.9 eV. Counting unstable charges too, 27 of 424 states fell by over 0.1 eV. This record's values include no such further random structures.", "To scale any error here, 0.1 eV is 8.7% of this crystal's gap in HSE06. The tests and other runs of ours that the methods' notes cite mostly used earlier builds of the programs."], "on r²SCAN+rVV10": ["Aligned by the mean electrostatic potential, HSE06's valence-band top lies 0.20 eV below r²SCAN+rVV10's, and its conduction-band bottom 0.17 eV above r²SCAN+rVV10's, whose gap is 0.79 eV with the supercell's settings. Unless it is said below, a deep level stays put while those edges move, so its depth changes by that edge's shift.", "With r²SCAN+rVV10, VASP also relaxed the states that are stable or nearly so in a larger supercell, of 128 atoms whose images lie 16.1 Å apart, and corrected them likewise. That changed their energies by +0.16 eV at 0 and +0.02 eV at −1. In that cell they and the perfect crystal were last relaxed with four k-points in place of one, which by itself changed their energies by up to 0.01 eV, except that a state with a trapped or a widely spread carrier kept one, and takes that change from a state without it. The results include those changes, while the structures are the first cell's. Any other charge takes the change of the nearest one that was repeated. Counting from the valence-band top, the first cell alone gave (0/−1) at 0.18 eV. A still larger cell might move (0/−1) by up to as much again, either way.", "At a charge of 0 the hole has a wide orbital made of the band's own states, so that hole's energy is counted from the valence-band top, and moves with it from r²SCAN to HSE06.", "At a charge of −1, it has 3 In at 2.61 Å, where Se had 3 In at 2.64 Å, and lies 0.3 Å off the site. At a charge of 0, with one unpaired electron, it has 3 In at 2.59 Å, where Se had 3 In at 2.64 Å.", "The levels on the other site are only for information, and are from r²SCAN+rVV10's energies in the first supercell, counted from HSE06's valence-band top. On Se2 it costs as much in mid-gap, and has (0/−1) shallow, about 0.04 eV from the valence-band top by a hydrogen-like model.", "The level (0/−1) is probably shallow, since nearly all of its depth is the correction for the cell's size.", "The chemical potentials rest on energies at 0 K in r²SCAN+rVV10, by our DFT code, of the elements, the host and any competing phases, each relaxed within its symmetry and searched for lower magnetic states in small cells. Those phases were picked from lists of known and predicted crystals by earlier calculations and learned potentials' estimates, so one may have been missed. Unmeasured cells that seem to be only the host with a little of the guest weren't counted.", "The formation energy depends only on the difference between the two chemical potentials, and other pairs may give the same.", "Only the nearest neighbours are listed, so longer bonds may be left out."], "on HSE06": ["Our DFT code then relaxed the perfect cell and two of the defect's structures in HSE06, on the same lattice but without dispersion forces. The perfect cell's atoms moved by up to 0.02 Å, which gained 0.04 eV, and the defect's structures were given the same moves beforehand. The valence-band top and the gap of 1.15 eV are HSE06's by our DFT code for the crystal's own cell, whose atoms were relaxed likewise, but on a k-mesh and with its symmetry kept. That narrowed the gap by 0.01 eV.", "A carrier is widely spread in the hybrid. In so small a cell such a hole's exchange with itself and the size correction tend to make its level too deep, and it may really be shallow.", "At each structure's end our DFT code searched for a lower electronic state, with the net spin free. The atoms were held in that search, so it can miss a state that is lower only once they have moved. For the states that count it found none more than 0.03 eV lower.", "With r²SCAN+rVV10, VASP also relaxed the states that are stable or nearly so in a larger supercell, of 128 atoms whose images lie 16.1 Å apart, and corrected them likewise. That changed their energies by +0.16 eV at 0 and +0.02 eV at −1. In that cell they and the perfect crystal were last relaxed with four k-points in place of one, which by itself changed their energies by up to 0.01 eV, except that a state with a trapped or a widely spread carrier kept one, and takes that change from a state without it. HSE06 wasn't run in that cell, and its energies at those charges are given the same changes. A still larger cell might move a level by up to as much again, either way. Any other charge takes the change of the nearest one that was repeated.", "As the Fermi level rises through the gap, the defect's charge goes from 0 to −1. (0/−1) lies 0.15 eV above the valence-band top and 1.00 eV below the conduction-band bottom. No positive state was found to be stable in the gap.", "Counting from the valence-band top, the study from r²SCAN+rVV10's energies, in HSE06's gap of 1.16 eV on r²SCAN's structure, has (0/−1) at 0.04 eV.", "At a charge of −1, it has 3 In at 2.60 Å, where Se had 3 In at 2.63 Å, and lies 0.3 Å off the site. At a charge of 0, with one unpaired electron, it has 3 In at 2.59 Å, where Se had 3 In at 2.63 Å.", "The defect's own relaxation in HSE06 gained 0.01 eV at 0 and 0.00 eV at −1. At a charge of 0 a carrier has a wide orbital, which in so small a cell gains up to 0.09 eV too much by exchange with itself, so it may be bound that much less.", "The levels on the other site are only for information, and are from r²SCAN+rVV10's energies in the first supercell, counted from HSE06's valence-band top. On Se2 it costs as much in mid-gap, and has (0/−1) shallow, about 0.04 eV from the valence-band top by a hydrogen-like model.", "Only the nearest neighbours are listed, so longer bonds may be left out."], "on DD-RSH-CAM": ["Our DFT code then relaxed the perfect cell and two of the defect's structures in DD-RSH-CAM, on the same lattice but without dispersion forces. The perfect cell's atoms moved by up to 0.01 Å, which gained 0.04 eV, and the defect's structures were given the same moves beforehand. The valence-band top and the gap of 1.45 eV are DD-RSH-CAM's by our DFT code for the crystal's own cell, whose atoms were relaxed likewise, but on a k-mesh and with its symmetry kept. That narrowed the gap by 0.03 eV. DD-RSH-CAM's share of exact exchange falls from 100% at short range to 14% at long range, which is the inverse of the crystal's electronic permittivity, and is half way between at 0.4 Å.", "At each structure's end our DFT code searched for a lower electronic state, with the net spin free. The atoms were held in that search, so it can miss a state that is lower only once they have moved. For the states that count it found none more than 0.03 eV lower.", "With r²SCAN+rVV10, VASP also relaxed the states that are stable or nearly so in a larger supercell, of 128 atoms whose images lie 16.1 Å apart, and corrected them likewise. That changed their energies by +0.16 eV at 0 and +0.02 eV at −1. In that cell they and the perfect crystal were last relaxed with four k-points in place of one, which by itself changed their energies by up to 0.01 eV, except that a state with a trapped or a widely spread carrier kept one, and takes that change from a state without it. DD-RSH-CAM wasn't run in that cell, and its energies at those charges are given the same changes. A still larger cell might move a level by up to as much again, either way. Any other charge takes the change of the nearest one that was repeated.", "Its levels in DD-RSH-CAM aren't settled, since at a charge of 0 a carrier has a wide orbital, which in so small a cell gains up to 0.2 eV too much by exchange with itself.", "Counting from the valence-band top, the study from r²SCAN+rVV10's energies, in HSE06's gap of 1.2 eV, has (0/−1) at 0.04 eV. That puts (0/−1) 1.11 eV below HSE06's conduction-band bottom.", "These further numbers aren't settled. By DD-RSH-CAM's own states, at 0 and −1, (0/−1) lies 0.27 eV above the valence-band top. The energy of so spread a hole depends on the cell. At its one k-point, the perfect crystal's highest filled level lies 0.18 eV below the valence-band top, and the hole gains up to 0.22 eV by exchange with itself."]}, "run_times": ["HSE06 single point, with a search for lower states, in our DFT code (48 atoms): 154 s on 8 vCPUs (AMD EPYC).", "HSE06 relaxation, with a search for lower states, in our DFT code, 3 runs (48 atoms): 122 to 414 s each on 8 vCPUs (AMD EPYC, Intel Xeon).", "HSE06 band edges of the host in our DFT code (4 atoms): 7 s on 16 vCPUs (AMD EPYC).", "HSE06 relaxation of the host's own cell in our DFT code (4 atoms): 19 s on 8 vCPUs (Intel Xeon).", "HSE06 band edges of the host in our DFT code (4 atoms): 14 s on 8 vCPUs (Intel Xeon).", "DD-RSH-CAM single point, with a search for lower states, in our DFT code (48 atoms): 212 s on 8 vCPUs (AMD EPYC).", "DD-RSH-CAM relaxation, with a search for lower states, in our DFT code, 3 runs (48 atoms): 170 to 1,696 s each on 8 vCPUs (AMD EPYC, Intel Xeon).", "DD-RSH-CAM band edges of the host in our DFT code (4 atoms): 10 s on 16 vCPUs (AMD EPYC).", "DD-RSH-CAM relaxation of the host's own cell in our DFT code (4 atoms): 23 s on 8 vCPUs (Intel Xeon).", "DD-RSH-CAM band edges of the host in our DFT code (4 atoms): 13 s on 8 vCPUs (AMD EPYC).", "HSE06 single point of a reference in our DFT code, 2 runs (2 to 3 atoms): 17 to 28 s each on 8 vCPUs (AMD EPYC).", "r²SCAN+rVV10 single point, with a search for lower states, in our DFT code, 3 runs (48 atoms): 53 to 59 s each on 8 vCPUs (AMD EPYC).", "r²SCAN+rVV10 single point of a reference in our DFT code, 2 runs (2 to 3 atoms): 3 to 7 s each on 8 vCPUs (AMD EPYC, Intel Xeon)."]}